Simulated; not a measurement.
{"formula": "Bi2FeO6", "space_group": "P4_2/mnm", "property": "surface energy and work function", "of": {"face": "(1 0 1)", "terminations": ["O, with BiO at 0.21 Å and BiO at 1.57 Å beneath it as cut", "O, with FeO at 0.24 Å beneath it as cut"]}, "method": {"name": "r²SCAN on a slab", "program": "dft", "known_error": "In our r²SCAN tests on four faces of Fe and Ni, work functions were 0.25 to 1.0 eV too low, and Fe's mean surface energy matched measurement; other magnets' are untested."}, "notes": ["The slab was started in the crystal's magnetic order, and no other was tried at the face.", "The surface stress is rough: in our test on one face of a metal, it went from 0.8 to 1.9 N/m with the mesh and the thickness.", "The moments are sizes, for each element's outermost atoms, however deep those lie. Each is within a sphere whose radius is about 0.4 of its atom's shortest bond, so a change in that bond at the face changes the value by that alone.", "The cut breaks 7.5 Bi–O (2.12 to 2.13 Å) and 7.5 Fe–O (2.07 to 2.09 Å) bonds per nm², for the two new faces together.", "The slab's two sides differ, so its energy and stress are their means, and any pair of numbers is in the order of the terminations.", "The slab's atoms weren't shaken in DFT, so any distortion that orders the orbitals at the face may have been missed. In our tests with a U on six faces whose ions have a choice of orbitals, shaking lowered two surface energies, by 12 and 23%.", "The slab is bare and stoichiometric. A learned potential (PET-OMat) chose its cut and starting positions, from which r²SCAN relaxed it, with its middle held. A reconstruction may have been missed, and no other thickness was tried.", "The values leave out spin–orbit coupling.", "The remaining notes are on the crystal's structure and ground state.", "Without a U, r²SCAN can turn an insulating oxide or halide with moments into a metal.", "r²SCAN can give a metal moments that are too large, or that the real one lacks, and can choose the wrong order."], "caution": "Some of these results are doubtful; see the notes after them.", "structure": {"cell": {"a": 4.873, "c": 9.885}, "sites": [["Bi", "4e", 0, 0, 0.3337], ["Fe", "2a", 0, 0, 0], ["O", "4f", 0.2933, 0.2933, 0], ["O", "8j", 0.3126, 0.3126, 0.3429]], "relaxed_in": "r²SCAN", "starting_structure": "a guess, made by putting other elements into another crystal's structure, and relaxing or resizing it with learned potentials", "slab": {"atoms": 72, "thickness_A": 17.5, "surface_cell": {"a": 4.88, "b": 11.01, "gamma": 90.0}}}, "values": {"mean_surface_energy_J_per_m2": 0.72, "work_function_eV": [5.88, 6.54], "mean_tensile_surface_stress_averaged_over_directions_N_per_m": 0.1, "outer_atoms_move_out_from_slab_middle_A": [{"O": -0.21}, {"O": 0.12}], "moment_within_spheres_of_topmost_atoms_μB": [{"Fe": 3.8}, {"Fe": 2.58}], "their_moment_within_spheres_in_the_crystal_μB": [{"Fe": 3.72}, {"Fe": 3.72}]}, "ground_state": {"method": "r²SCAN", "program": "dft", "energy_above_hull_meV_per_atom": 78, "magnetic_order": "antiferromagnetic"}, "notes_on_the_results": {"notes": ["In r²SCAN+U (U = 2.5 eV on Fe) the crystal is a metal. Here it's relaxed and cut without the U, which our slabs keep only for closed shells, or for magnets with a clear gap. The slab's d or f electrons may still have settled in other orbitals than the crystal's, which isn't checked directly.", "Another cut of this face gives 0.69 J/m², as the mean of its two sides.", "The remaining notes are on the crystal's structure and ground state.", "In its magnetic order, a distortion shifts atoms by up to 0.06 Å, which is averaged out in the structure that is given."]}, "run_times": {"this_property": ["The learned potential PET-OMat, first guess at the structure, which DFT may not use (72 atoms): 15 s on 4 vCPUs (AMD EPYC).", "The learned potential PET-OMat, screening and relaxations of candidate slabs, 4 runs: from 14 s (at most 96 atoms) to 2.6 min (at most 153 atoms, 1 face) on 16 vCPUs, summing to 6.7 min.", "r²SCAN relaxation in a fixed cell, 4 runs (spin-polarised, cell with vacuum): from 6.1 min (72 atoms, 32 k-points, 9 steps) to 30 min (144 atoms, 16 k-points, 23 steps) on 16 vCPUs (AMD EPYC), summing to 50 min.", "r²SCAN relaxation in a fixed cell (144 atoms, 16 k-points, spin-polarised, cell with vacuum, 17 steps): 28 min on 32 vCPUs (AMD EPYC).", "r²SCAN single point, 7 runs (spin-polarised): from 3.8 min (72 atoms, 60 k-points, cell with vacuum) to 12 min (144 atoms, 36 k-points, cell with vacuum) on 16 vCPUs, summing to 44 min.", "r²SCAN single point (144 atoms, 36 k-points, spin-polarised, cell with vacuum): 8.4 min on 32 vCPUs (AMD EPYC).", "r²SCAN single point with band energies (72 atoms, 48 k-points, bands at 18 k-points, spin-polarised, cell with vacuum): 7.2 min on 16 vCPUs (AMD EPYC).", "Together these used 48 vCPU-hours.", "These runs were for 5 cuts of its faces together."]}}